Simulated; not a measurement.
{"formula": "Ti6RhSe2", "space_group": "P-62m", "property": "Bader charges", "method": {"name": "r²SCAN, with Bader's analysis of the density", "program": "our DFT code", "known_error": "In our tests on over 100 crystals, our DFT code's and VASP's mean charges of an element differed by 0.01 e in the median, and by about 0.3 e at most, in perchlorates, where our DFT code's match a calculation with all the electrons."}, "notes": ["Sites are numbered by element in the order of the structure's list, and are given only where an element's atoms differ by 0.05 e or more.", "A Bader charge is not an oxidation state: in a salt it's usually smaller, and in an alloy it also counts how the atoms share the space.", "Our own script averages the atoms' charges, and gives any maximum of the density on a bond between two like atoms of a non-metal or metalloid to those atoms.", "Electrons between the atoms, as in an electride, count as an atom's unless the density has a maximum there."], "structure": {"cell": {"a": 7.002, "c": 3.402}, "sites": [["Ti", "3f", 0.4163, 0, 0], ["Ti", "3g", 0.7416, 0, 0.5], ["Rh", "1a", 0, 0, 0], ["Se", "2d", "1/3", "2/3", 0.5]], "relaxed_in": "r²SCAN", "starting_structure": "a calculated one from the Alexandria database"}, "values": {"mean_charges_e": {"Ti": 0.99, "Rh": -2.5, "Se": -1.72}, "charges_of_unlike_sites_e": {"Ti1": 0.94, "Ti2": 1.05}, "mean_basin_volumes_Å3": {"Ti": 12.3, "Rh": 24.8, "Se": 23.0}}, "ground_state": {"method": "r²SCAN", "program": "our DFT code", "energy_above_hull_meV_per_atom": 71, "magnetic_order": "none"}, "run_times": {"this_property": ["Our DFT code, r²SCAN single point with Bader charges (9 atoms, 735 k-points): 56 s on 4 vCPUs (Intel Xeon)."]}}